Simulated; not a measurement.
{"formula": "Y2In2SeS3", "space_group": "P3m1", "property": "piezoelectric response", "method": {"name": "r²SCAN+rVV10, from the Berry phases and stresses of strained cells, the Born charges and the vibrations at Γ, at 0 K, with the response to a field in r²SCAN", "program": "dft", "known_error": "In our tests of r²SCAN on three crystals like wurtzite, d₃₃ was 2 to 20% from the measured one, and a soft crystal's coefficients, or those whose electrons' and atoms' parts largely cancel, can be much further off."}, "notes": ["The coefficients are the independent ones of one domain, in Voigt's notation, with x along a and y in the plane of a and b. e is for a held strain, and d for a free crystal. Both change sign in the inverted crystal."], "caution": "The crystal's structure or ground state is in some doubt; see the notes after the results.", "values": {"largest_longitudinal_e_C_per_m2": 1.13, "largest_longitudinal_d_pC_per_N": 11.6, "largest_shear_d_pC_per_N": 8.2, "size_of_hydrostatic_d_pC_per_N": 15.8, "largest_longitudinal_g_mV_m_per_N": 25.2, "largest_thickness_coupling_k2_percent": 3.2, "largest_shear_thickness_coupling_k2_percent": 0.7, "largest_clamped_film_e31f_C_per_m2": 0.21, "largest_harvesting_figure_GPa": 0.13, "e_C_per_m2": {"e15": -0.15, "e22": -0.09, "e31": -0.54, "e33": -1.13}, "d_pC_per_N": {"d15": -6.7, "d22": -1.5, "d31": -2.1, "d33": -11.6}, "elastic_constants_GPa": {"C11": 80.5, "C12": 27.7, "C13": 26.8, "C33": 87.7, "C44": 22.5, "C14": -0.8}}, "structure": {"cell": {"a": 3.983, "c": 15.096}, "sites": [["Y", "1a", 0, 0, 0], ["Y", "1a", 0, 0, 0.4925], ["In", "1b", "1/3", "2/3", 0.2438], ["In", "1c", "2/3", "1/3", 0.7508], ["Se", "1b", "1/3", "2/3", 0.6049], ["S", "1b", "1/3", "2/3", 0.9022], ["S", "1c", "2/3", "1/3", 0.1015], ["S", "1c", "2/3", "1/3", 0.3953]], "relaxed_in": "r²SCAN+rVV10", "starting_structure": "a calculated one from the Open Quantum Materials Database"}, "ground_state": {"method": "r²SCAN+rVV10", "program": "dft", "energy_above_hull_meV_per_atom": 87, "magnetic_order": "none"}, "notes_on_the_results": {"notes": ["The longitudinal e is largest in size along c, at −1.13 C/m². Of that, −0.03 comes from the electrons with the atoms held, and −1.10 from the atoms' shifts, to which the vibration at 69 cm⁻¹ (54% In, 22% Se and 18% S, by kinetic energy) gives −0.91.", "A plate's most nearly longitudinal thickness vibration has a coupling k² of up to 3.2%, with the plate's normal along c. Along it, the static permittivity with the cell held is 50.4, and the stiffness against stretching is 88 GPa. A shear thickness vibration's k² is up to 0.7%, with the normal along (x, y, z) = (0.00, −0.90, 0.44). Its motion is along (x, y, z) = (0.00, 0.41, 0.91), with an e of 0.23 C/m² in size and a stiffness at zero field of 26.6 GPa. The static permittivity along that normal is 30.1.", "In a film that its substrate holds in the plane, the transverse coefficient e₃₁,f, which is the charge on its faces for a stretch in the plane, is up to 0.21 C/m² in size, with the film's normal along (x, y, z) = (0.47, 0.00, 0.88). With that normal, e₃₁,f is −0.21 C/m² for a stretch along (x, y, z) = (0.70, −0.62, −0.37), against −0.15 for one across that. Of the −0.21, 0.00 comes from the electrons with the atoms held, and −0.21 from the atoms' shifts, to which the vibration at 69 cm⁻¹ (54% In, 22% Se and 18% S, by kinetic energy) gives −0.16. The harvesting figure e₃₁,f²/ε is up to 0.13 GPa, with the normal along (x, y, z) = (0.00, −0.83, 0.56), where e₃₁,f is 0.20 C/m² in size and the film's relative permittivity is 33.7.", "In size, the largest longitudinal d is 11.6 pC/N, along c. The largest voltage coefficient g of a plate with electrodes on its faces, which is d over the free crystal's permittivity, both along its normal, is 25.2 mV m/N, along c. The largest shear coefficient of any cut is 8.2 pC/N in size, with the field along (x, y, z) = (0.00, −0.83, 0.55), and the shear in a plane that contains the field. The hydrostatic coefficient, which is the polarisation that an equal pressure on all sides gives, is 15.8 pC/N in size. For a field along the polar axis, in whichever sense gives the larger result, the least of the three principal strain coefficients is 2.1 pC/N, so the crystal swells in every direction.", "The remaining notes are on the crystal's structure and ground state.", "At its size, the gap in r²SCAN+rVV10 is typically 20 to 40% too narrow, by our tests, and can be under half the real one."]}, "run_times": {"this_property": ["r²SCAN+rVV10 finite-difference Γ-point phonons with their ground state (8 atoms, 98 k-points): 62 s on 16 vCPUs (Intel Xeon).", "r²SCAN DFPT permittivity and Born charges with their ground state (8 atoms, 98 k-points, further k-points of its own for the field's response): 33 s on 16 vCPUs (Intel Xeon).", "r²SCAN+rVV10 single point with Berry-phase polarisation, 5 runs (8 atoms, 98 k-points): 13 to 24 s each on 4 vCPUs (Intel Xeon), summing to 96 s.", "Together these used 32 vCPU-minutes."]}}